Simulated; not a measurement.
{"formula": "Ba3BiRu2O9", "space_group": "C2/c", "property": "surface energy and band edges", "of": {"face": "(0 1 0)", "termination": "half a plane of Ba2Bi2, with O at 0.12 Å beneath it as cut"}, "method": {"name": "r²SCAN on a slab", "program": "dft", "known_error": "Magnets with a gap are untested, and on ten faces of other crystals ionisation energies were on average 0.8 eV too low in r²SCAN and 0.4 eV off in HSE06, and up to 1.7 and 1.1 too low."}, "notes": ["The slab was started in the crystal's magnetic order, and no other was tried at the face.", "The moments are sizes, for each element's outermost atoms, however deep those lie. Each is within a sphere whose radius is about 0.4 of its atom's shortest bond, so a change in that bond at the face changes the value by that alone.", "The cut leaves half of one plane on each side, and a face that ends in a whole plane can have very different values.", "The cut breaks 22.7 Ba–O (2.85 to 3.05 Å) and 6.8 Bi–O (2.28 to 2.29 Å) bonds per nm², for the two new faces together.", "The slab's atoms weren't shaken in DFT, so any distortion that orders the orbitals at the face may have been missed. In our tests with a U on six faces whose ions have a choice of orbitals, shaking lowered two surface energies, by 12 and 23%.", "The slab is bare and stoichiometric. A learned potential (PET-OMat) chose its cut and starting positions, from which r²SCAN relaxed it, with its middle held. A reconstruction may have been missed.", "The remaining notes are on the crystal's structure and ground state.", "The magnetic orders were compared without spin–orbit coupling, which is strong on Ru, and can change which is lowest.", "r²SCAN can choose the wrong magnetic order, or give one to a crystal that really has none."], "caution": "The crystal's structure or ground state is in some doubt; see the notes after the results.", "structure": {"cell": {"a": 5.962, "b": 10.307, "c": 14.76, "beta": 90.95}, "sites": [["Ba", "4e", 0, 0.002, 0.25], ["Ba", "8f", 0.0045, 0.334, 0.6016], ["Bi", "4a", 0, 0, 0], ["Ru", "8f", 0.0106, 0.3332, 0.1635], ["O", "4e", 0, 0.4891, 0.25], ["O", "8f", 0.0276, 0.1742, 0.0945], ["O", "8f", 0.2079, 0.4101, 0.4188], ["O", "8f", 0.2323, 0.2569, 0.2572], ["O", "8f", 0.2393, 0.0903, 0.8993]], "relaxed_in": "r²SCAN", "starting_structure": "a measured one from the Crystallography Open Database", "slab": {"atoms": 90, "thickness_A": 15.5, "surface_cell": {"a": 5.96, "b": 14.76, "gamma": 91.0}}}, "values": {"surface_energy_J_per_m2": 0.69, "ionisation_energy_eV": 3.17, "electron_affinity_eV": 2.34, "gap_at_face_eV": 0.83, "tensile_surface_stress_averaged_over_directions_N_per_m": 1.3, "outer_atoms_move_out_from_slab_middle_A": {"Bi": -0.1, "Ba": -0.31}, "moment_within_spheres_of_topmost_atoms_μB": {"Ru": 1.27}, "their_moment_within_spheres_in_the_crystal_μB": {"Ru": 1.38}}, "ground_state": {"method": "r²SCAN", "program": "dft", "energy_above_hull_meV_per_atom": 6, "magnetic_order": "antiferromagnetic"}, "notes_on_the_results": {"notes": ["A calculation of the band edges in HSE06 failed, since the slab's spins changed in one of its runs.", "The values leave out spin–orbit coupling, which takes the crystal's gap from 0.83 to 0.80 eV, and can move both band edges.", "The remaining notes are on the crystal's structure and ground state.", "The ground state's band edges weren't searched for again with spin–orbit coupling, so its gap with that may be too wide.", "Without a U, the gap in r²SCAN of a compound with moments on an open d shell can be several times too narrow."]}, "run_times": {"this_property": ["The learned potential PET-OMat, first guess at the structure, which DFT may not use (30 atoms): 12 s on 4 vCPUs (AMD EPYC).", "The learned potential PET-OMat, screening and relaxations of candidate slabs, 5 runs: from 11 s (at most 96 atoms) to 9.8 min (at most 96 atoms, 12 faces) on 16 vCPUs (AMD EPYC), summing to 18 min.", "r²SCAN relaxation in a fixed cell, 5 runs (spin-polarised, cell with vacuum): from 3.1 min (60 atoms, 12 k-points, 7 steps) to 9.8 min (120 atoms, 6 k-points, 10 steps) on 16 vCPUs (AMD EPYC), summing to 29 min.", "r²SCAN relaxation in a fixed cell, 2 runs (12 k-points, spin-polarised, cell with vacuum): 13 min (120 atoms, 10 steps) and 27 min (180 atoms, 11 steps) on 32 vCPUs (AMD EPYC).", "r²SCAN single point, 10 runs (spin-polarised): from 39 s (60 atoms, 6 k-points, cell with vacuum) to 7.3 min (30 atoms, 528 k-points) on 16 vCPUs, summing to 28 min.", "r²SCAN single point, 2 runs (24 k-points, spin-polarised, cell with vacuum): 11 min (120 atoms) and 25 min (180 atoms) on 32 vCPUs.", "r²SCAN single point with band energies, 4 runs (spin-polarised): from 21 s (30 atoms, 24 k-points, bands at 1 k-point) to 14 min (120 atoms, 15 k-points, bands at 22 k-points, cell with vacuum) on 16 vCPUs (AMD EPYC), summing to 22 min.", "r²SCAN single point with band energies (180 atoms, 24 k-points, bands at 14 k-points, spin-polarised, cell with vacuum): 31 min on 32 vCPUs (Intel Xeon).", "HSE06 single point with band energies (30 atoms, 24 k-points, bands at 5 k-points, spin-polarised): 2.5 min on 16 vCPUs (AMD EPYC).", "HSE06 single point, 2 runs (60 atoms, 6 k-points, spin-polarised, cell with vacuum): 6.7 to 13 min each on 16 vCPUs (AMD EPYC).", "HSE06 single point (120 atoms, 4 k-points, spin-polarised, cell with vacuum): 26 min on 32 vCPUs (Intel Xeon).", "Together these used 103 vCPU-hours.", "These runs were for 3 cuts of its faces together."]}}